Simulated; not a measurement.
{"title": "First ligand exchange, on hydroxylated monoclinic ZrO₂(-111), with 2.3 terminal OH, 2.3 bridging OH and 2.3 H₂O per nm²: SiH₃(NiPr₂) binds at O–H and loses NiPr₂ as HNiPr₂", "sort": "first ligand exchange", "process": "Steps of this sort occur in a precursor's half-cycle of atomic layer deposition. These molecules and this surface are one of many combinations that were calculated for comparison, and need not be a working process.", "equation": "O–H* + SiH₃(NiPr₂) → O–SiH₃* + HNiPr₂", "notation": "A star marks what is bound to the surface. NiPr₂ is diisopropylamido.", "surface": "hydroxylated monoclinic ZrO₂(-111), with 2.3 terminal OH, 2.3 bridging OH and 2.3 H₂O per nm²", "molecules": ["SiH₃(NiPr₂), (diisopropylamino)silane (DIPAS)", "HNiPr₂, diisopropylamine"], "series": [{"series": "on several surfaces: SiH₃(NiPr₂) binds at X–H and loses NiPr₂ as HNiPr₂", "what_changes": "the surface", "here": "hydroxylated monoclinic ZrO₂(-111), with 2.3 terminal OH, 2.3 bridging OH and 2.3 H₂O per nm²"}], "method": {"slab": "The slab was cut from the bulk crystal, with 3 trilayers, of which the lowest is held. Water was partly split on it, at places that were sought with the learned potential PET-MAD and ranked in r²SCAN+rVV10. Its back has the same ending, which is held too. The cell has r²SCAN+rVV10's own lattice constants. For this record DFT relaxed all but the 54 held atoms of the slab's 144 (Zr₃₆H₂₄O₈₄), in a periodic cell of 11.97 by 12.18 Å at 114° (1.33 nm²) that is 30 Å high.", "dft": "Plane-wave PAW DFT in our DFT code, with a cutoff of 540 eV (around which the plane waves fade out), the Γ point alone, Gaussian smearing of 0.01 eV and a dipole correction. Each gas is one molecule in a box, at the same cutoff. Structures were converged on r²SCAN+rVV10's own forces, to 0.03 eV/Å unless a doubt says otherwise, by our optimiser, in which a learned potential only chooses the next point. Each energy is then a single point with a search for lower electronic states, magnetic ones included. The values in HSE06-D3(BJ), rev-vdW-DF2, RPBE and ωB97M-V are such single points on r²SCAN+rVV10's structures, and not those methods' own minima or saddles. RPBE has no dispersion term, so can put a state that dispersion binds, as it does a large adsorbed molecule, far too high.", "search": "Paths were searched with the potential PET-MAD (PET-MAD-S 1.6, learned from r²SCAN without spin), with D3(BJ) added. From 10 choices of reacting atoms it relaxed 288 poses with the bonds half made, tried to climb from 35 of them to saddles, and drove the bonds from 20 other starts, and found 33 paths, repeats included. The choices were of these sorts: at an OH₂ bonded to one Zr, with that group's own hydrogen; at an OH bonded to one Zr, with that group's own hydrogen; at an OH bonded to two Zr, with that group's own hydrogen; at an OH₂ bonded to one Zr, with the proton of a neighbour, an OH bonded to one Zr; at an OH bonded to two Zr, with the proton of a neighbour, an OH bonded to one Zr; at an OH bonded to one Zr, with the proton of a neighbour, an OH₂ bonded to one Zr; at an OH bonded to one Zr, with the proton of a neighbour, an OH bonded to two Zr. A second learned potential made 184 further searches for saddles and relaxed 200 poses of the adsorbed gas. 7 of the lowest paths were then tried in DFT. The record gives one that runs downhill from the gas if there is one, and otherwise the lowest, preferring those without side reactions. Each saddle has a negative curvature in DFT, and was followed down on both sides. A lower path, or another reaction altogether, may exist. Any barrier between the gas and the path's start wasn't searched for in DFT.", "zero_point_terms": "They are harmonic, from the vibrations of 13 atoms at and around the reacting bonds, with all the others held. Each is for r²SCAN+rVV10's own states, and needn't suit a method whose value is between others. None is given for a value whose free molecule isn't wholly among those atoms.", "warnings": "The optimiser's points go through the program's interface for dynamics, which can warn of a trajectory's energy whenever the search jumps to an unrelated structure. A real change of electronic state at a given structure shows against its single point, and is then listed as a doubt."}, "known_errors": ["This sort of step missed our check against measurements. Against 4 measured apparent activation energies, of silanes with silica's OH and of water with Al–CH₃, with zero-point terms added, r²SCAN+rVV10 was off by 0.27 eV on average (31% of their mean size), and too low in 2. On the same structures the error was 0.26 eV (30%) in HSE06-D3(BJ), 0.28 eV (33%) in rev-vdW-DF2, 0.48 eV (56%) in RPBE. Of 5 differences over 0.3 eV between those cases, r²SCAN+rVV10 had the right sign in 3, and was off by 0.45 eV (55%) on average. One reference was measured in supercritical CO₂, and one is our slope through two measured rates. No barrier of a metal precursor, or on a nitride, was checked. As a rough test of energies, one molecule's ligand exchanges in r²SCAN+rVV10 released this share of a whole cycle's measured heat, which includes the film's condensation: 72% for Al₂O₃.", "In 97 random steps of this kind, searched with one potential, a second search with twice the tries found a path more than 0.1 eV lower, or one with no barrier, in 16, where barriers averaged 0.9 eV. Three slower ones hadn't ended, and neither search can find a mechanism that wasn't among its routes.", "On our structures, mostly of non-metals, VASP's single points repeated 133 of r²SCAN+rVV10's barriers to 0.008 eV on average (1% of their mean size), and 159 reaction energies to 0.012 eV (1%). A finer k-mesh moved such values by under 0.01 eV on average (under 1%), and by 0.17 eV at most.", "Energies are electronic ones, extrapolated to no smearing, with no zero-point, thermal or entropy terms and no spin–orbit coupling. They hold for this slab and coverage, and the slab's size wasn't varied for this case."], "doubts": ["Some of these results are doubtful; see the notes after them."], "reacting_bonds": {"site_and_mechanism": "at an OH bonded to two Zr, with that group's own hydrogen", "bonds_to_form": ["H129–N152", "Si145–O125"], "bonds_to_break": ["O125–H129"], "bonds_free_to_break_or_stay": ["Si145–N152"]}, "outcome": "One saddle was found on the path. The path's largest rise is from the path's end to the products apart.", "values": [{"quantity": "barrier", "definition": "The energy of the saddle less that of the path's start.", "eV": {"r²SCAN+rVV10": 0.09, "HSE06-D3(BJ)": 0.12, "rev-vdW-DF2": 0.07, "RPBE": 0.12, "ωB97M-V": 0.17}, "agreement": "The slab's 4 methods with dispersion span 0.10 eV.", "zero_point_term_to_add_eV": {"r²SCAN+rVV10": -0.09}}, {"quantity": "saddle's energy from the gas", "definition": "The energy of the saddle less that of the reactants apart. It's negative where the saddle lies below the gas's level.", "eV": {"r²SCAN+rVV10": -1.01, "HSE06-D3(BJ)": -1.29, "rev-vdW-DF2": -0.72, "RPBE": 1.09, "ωB97M-V": -0.85}, "agreement": "The slab's 4 methods with dispersion agree on the sign, and span 0.57 eV, or 56% of r²SCAN+rVV10's value. RPBE, without dispersion, has the opposite sign to r²SCAN+rVV10."}, {"quantity": "reverse barrier", "definition": "The energy of the saddle less that of the path's end.", "eV": {"r²SCAN+rVV10": 0.4, "HSE06-D3(BJ)": 0.43, "rev-vdW-DF2": 0.4, "RPBE": 0.72, "ωB97M-V": 0.5}, "agreement": "The slab's 4 methods with dispersion span 0.10 eV, or 25% of r²SCAN+rVV10's value.", "zero_point_term_to_add_eV": {"r²SCAN+rVV10": -0.17}}, {"quantity": "largest rise", "definition": "Each method's own largest rise from one state to a later one, between the reactants and the products, among the states that it calculated. In r²SCAN+rVV10 it's from the path's end to the products apart.", "eV": {"r²SCAN+rVV10": 0.96, "HSE06-D3(BJ)": 1.04, "rev-vdW-DF2": 0.9, "RPBE": 1.09, "ωB97M-V": 0.99}, "agreement": "The slab's 4 methods with dispersion span 0.14 eV, or 15% of r²SCAN+rVV10's value."}, {"quantity": "adsorption energy", "definition": "The energy of the path's start less that of the reactants apart. It's negative where the gas binds. The value includes a change of the surface's own, in which Zr112–O133 parted. Only places near the reacting sites were searched.", "eV": {"r²SCAN+rVV10": -1.1, "HSE06-D3(BJ)": -1.42, "rev-vdW-DF2": -0.79, "RPBE": 0.97, "ωB97M-V": -1.02}, "agreement": "The slab's 4 methods with dispersion agree on the sign, and span 0.63 eV, or 57% of r²SCAN+rVV10's value. RPBE, without dispersion, has the opposite sign to r²SCAN+rVV10."}, {"quantity": "reaction energy", "definition": "The energy of the products apart less that of the reactants apart. It's negative where the step releases energy. The surface after was relaxed from this path's end, and may not be in its lowest form.", "eV": {"r²SCAN+rVV10": -0.46, "HSE06-D3(BJ)": -0.69, "rev-vdW-DF2": -0.22, "RPBE": 0.22, "ωB97M-V": -0.35}, "agreement": "The slab's 4 methods with dispersion agree on the sign, and span 0.47 eV, or 102% of r²SCAN+rVV10's value. RPBE, without dispersion, has the opposite sign to r²SCAN+rVV10."}, {"quantity": "reaction energy to the lowest product found", "definition": "The same equation's energy, to the lowest product of a separate search over sites and conformers, which a learned potential proposed and DFT relaxed. No path to that product was calculated. This case's series take this value. Its route or site, before it relaxed: at an OH bonded to one Zr, with that group's own hydrogen. In it O132 is bonded to Si145 and Zr104; Si145 is bonded to H146, H147, H148 and O132.", "eV": {"r²SCAN+rVV10": -1.0, "HSE06-D3(BJ)": -1.06, "rev-vdW-DF2": -0.88, "RPBE": -0.62, "ωB97M-V": -0.99}, "agreement": "The slab's 4 methods with dispersion agree on the sign, and span 0.18 eV, or 18% of r²SCAN+rVV10's value. RPBE, without dispersion, has the same sign as r²SCAN+rVV10."}, {"quantity": "reaction energy before anything leaves", "definition": "The energy of the path's end less that of the reactants apart.", "eV": {"r²SCAN+rVV10": -1.41, "HSE06-D3(BJ)": -1.73, "rev-vdW-DF2": -1.12, "RPBE": 0.37, "ωB97M-V": -1.35}, "agreement": "The slab's 4 methods with dispersion agree on the sign, and span 0.61 eV, or 43% of r²SCAN+rVV10's value. RPBE, without dispersion, has the opposite sign to r²SCAN+rVV10."}, {"quantity": "desorption energy of what leaves", "definition": "The energy of the products apart less that of the path's end. It includes the surface's relaxation afterwards, and no barrier to it was searched for.", "eV": {"r²SCAN+rVV10": 0.96, "HSE06-D3(BJ)": 1.04, "rev-vdW-DF2": 0.9, "RPBE": -0.15, "ωB97M-V": 0.99}, "agreement": "The slab's 4 methods with dispersion agree on the sign, and span 0.14 eV, or 15% of r²SCAN+rVV10's value. RPBE, without dispersion, has the opposite sign to r²SCAN+rVV10."}], "rate_constants": {"about": "log₁₀ of rates in s⁻¹ over one saddle at one site, by harmonic transition-state theory. Each takes its method's energies, and r²SCAN+rVV10's quantum vibrations of the atoms that the zero-point terms cover, with those under 50 cm⁻¹ raised to that. The spread is that of the methods with dispersion. It isn't the whole error, since tunnelling, other paths, anharmonic motion and the other atoms' entropy are left out. None is given where a barrier is too low for the theory, or from a molecule that the method binds by under 3kT. They haven't been checked against measurements, and aren't rates of growth or etching.", "tables": [{"of": "From the path's start over the saddle. The molecule can desorb instead, so this doesn't rank gases by how readily they react. The products lie above this saddle, so the whole step can be far slower.", "rates": [{"celsius": 100, "log10_per_second": {"r²SCAN+rVV10": null, "HSE06-D3(BJ)": null, "rev-vdW-DF2": null, "RPBE": null, "ωB97M-V": 11.7}}, {"celsius": 200, "log10_per_second": {"r²SCAN+rVV10": null, "HSE06-D3(BJ)": null, "rev-vdW-DF2": null, "RPBE": null, "ωB97M-V": 12.0}}]}, {"of": "Backwards from the path's end over the saddle. The molecule can desorb instead, so this doesn't rank gases by how readily they react.", "rates": [{"celsius": 100, "log10_per_second": {"r²SCAN+rVV10": 9.7, "HSE06-D3(BJ)": 9.3, "rev-vdW-DF2": 9.7, "RPBE": null, "ωB97M-V": 8.4}, "spread_in_decades": 1.3}, {"celsius": 200, "log10_per_second": {"r²SCAN+rVV10": 10.5, "HSE06-D3(BJ)": 10.2, "rev-vdW-DF2": 10.5, "RPBE": null, "ωB97M-V": 9.5}, "spread_in_decades": 1.0}, {"celsius": 300, "log10_per_second": {"r²SCAN+rVV10": 11.0, "HSE06-D3(BJ)": 10.7, "rev-vdW-DF2": 11.0, "RPBE": null, "ωB97M-V": 10.2}, "spread_in_decades": 0.8}, {"celsius": 400, "log10_per_second": {"r²SCAN+rVV10": 11.3, "HSE06-D3(BJ)": 11.1, "rev-vdW-DF2": 11.4, "RPBE": null, "ωB97M-V": 10.7}, "spread_in_decades": 0.7}]}]}, "notes": ["Where two minima follow each other on the path, the saddle between them wasn't located. They can differ in conformation or in bonding."], "states": {"about": "All of these are r²SCAN+rVV10's, unless a key names another method. An atom's number is its place in the cell, and a bonded neighbour is any atom within about 1.3 times the sum of the covalent radii, which at a saddle can be a mere contact. Energies count from the surface before the step, with any arriving gas far away. An imaginary wavenumber is from DFT's curvature along a direction that the optimiser's model gave, so its size is a lower limit. Stiff vibrations are the harmonic ones above 1300 cm⁻¹, of the atoms around the reacting bonds alone. A slab's gap and edges are those of the whole thin slab at its k-points, surface states and underside included, so they aren't the material's own. Where a molecule has no bound empty level, its LUMO is a state of its box. The dipole is the whole cell's, and is positive where its positive end is on top.", "in_order": [{"state": "the surface before the step", "is": "a minimum", "lengths_Å": {"O125–H129": 0.97}, "stiff_vibrations_per_cm": [3587], "bonded_neighbours_Å": {"O125": "H129 0.97, Zr115 2.18, Zr101 2.23", "H129": "O125 0.97"}, "bader_charges_e": {"O125": -1.31, "H129": 0.6}, "gap_eV": {"r²SCAN+rVV10": 4.49, "HSE06-D3(BJ)": 5.59}, "band_edges_from_the_vacuum_eV": {"r²SCAN+rVV10": {"highest_filled": -6.65, "lowest_empty": -2.16}, "HSE06-D3(BJ)": {"highest_filled": -7.36, "lowest_empty": -1.77}}, "dipole_e_Å": 0.0}, {"state": "the arriving gas", "is": "a molecule of SiC₆H₁₇N", "lengths_Å": {"Si145–N152": 1.72}, "stiff_vibrations_per_cm": [1375, 1408, 2146, 2210, 2216, 3000, 3030], "bonded_neighbours_Å": {"Si145": "H147 1.48, H148 1.48, H146 1.49, N152 1.72", "N152": "C150 1.47, C153 1.47, Si145 1.72"}, "bader_charges_e": {"Si145": 2.9, "N152": -1.54}, "homo_lumo_gap_eV": {"r²SCAN+rVV10": 4.97, "HSE06-D3(BJ)": 5.33}}, {"state": "the path's start", "is": "a minimum", "energy_eV": -1.1, "lengths_Å": {"H129–N152": 1.69, "Si145–O125": 2.93, "O125–H129": 1.01, "Si145–N152": 1.78}, "bonded_neighbours_Å": {"O125": "H129 1.01, Zr101 2.12, Zr115 2.18", "H129": "O125 1.01", "Si145": "H146 1.49, H147 1.57, H148 1.66, O118 1.73, N152 1.78", "N152": "C153 1.48, C150 1.49, Si145 1.78"}, "bader_charges_e": {"O125": -1.32, "H129": 0.6, "Si145": 3.02, "N152": -1.47, "sum over the atoms from the gas": 0.2}, "gap_eV": {"r²SCAN+rVV10": 3.49, "HSE06-D3(BJ)": 4.52}, "dipole_e_Å": 0.14, "other_bonds_since_the_reactants": "Zr112–H147, Zr115–H148, Zr117–O133 and O118–Si145 formed, and Zr112–O133 parted"}, {"state": "the saddle", "is": "a saddle", "energy_eV": -1.01, "lengths_Å": {"H129–N152": 1.29, "Si145–O125": 2.84, "O125–H129": 1.21, "Si145–N152": 1.84}, "angles_deg": {"O125–H129–N152": 164, "Si145–N152–H129": 89, "H129–O125–Si145": 48, "N152–Si145–O125": 59}, "imaginary_wavenumber_per_cm": 801, "bonded_neighbours_Å": {"O125": "H129 1.21, Zr101 2.07, Zr115 2.12", "H129": "O125 1.21, N152 1.29", "Si145": "H146 1.49, H147 1.56, H148 1.63, O118 1.71, N152 1.84", "N152": "H129 1.29, C153 1.50, C150 1.51, Si145 1.84"}, "bader_charges_e": {"O125": -1.3, "H129": 0.56, "Si145": 3.02, "N152": -1.41}, "gap_eV": {"r²SCAN+rVV10": 4.17, "HSE06-D3(BJ)": 5.22}, "dipole_e_Å": 0.3, "other_bonds_since_the_reactants": "Zr112–H147, Zr115–H148, Zr117–O133 and O118–Si145 formed, and Zr112–O133 parted"}, {"state": "intermediate 1", "is": "a minimum", "energy_eV": -1.14, "lengths_Å": {"H129–N152": 1.05, "Si145–O125": 2.76, "O125–H129": 1.64, "Si145–N152": 1.94}, "bonded_neighbours_Å": {"O125": "Zr101 2.03, Zr115 2.05", "H129": "N152 1.05", "Si145": "H146 1.49, H147 1.55, H148 1.57, O118 1.71, N152 1.94", "N152": "H129 1.05, C153 1.50, C150 1.51, Si145 1.94"}, "bader_charges_e": {"O125": -1.29, "H129": 0.49, "Si145": 3.0, "N152": -1.31}, "gap_eV": {"r²SCAN+rVV10": 4.45, "HSE06-D3(BJ)": 5.56}, "dipole_e_Å": 0.51, "other_bonds_since_the_reactants": "Zr112–H147, Zr115–H148, Zr117–O133 and O118–Si145 formed, and Zr112–O133 parted"}, {"state": "the path's end", "is": "a minimum", "energy_eV": -1.41, "lengths_Å": {"H129–N152": 1.02, "Si145–O125": 1.79, "O125–H129": 2.04, "Si145–N152": 2.04}, "bonded_neighbours_Å": {"O125": "Si145 1.79, Zr101 2.12, Zr115 2.20", "H129": "N152 1.02", "Si145": "H146 1.52, H147 1.55, H148 1.64, O125 1.79, O118 1.79, N152 2.04, Zr115 2.78", "N152": "H129 1.02, C153 1.51, C150 1.51, Si145 2.04"}, "bader_charges_e": {"O125": -1.47, "H129": 0.41, "Si145": 3.06, "N152": -1.18}, "gap_eV": {"r²SCAN+rVV10": 4.13, "HSE06-D3(BJ)": 5.07}, "dipole_e_Å": 0.48, "other_bonds_since_the_reactants": "Zr112–H147, Zr115–H148, Zr117–O133 and O118–Si145 formed, and Zr112–O133 parted"}, {"state": "the surface after the step", "is": "a minimum", "lengths_Å": {"Si145–O125": 1.66}, "stiff_vibrations_per_cm": [1534, 1869, 2165], "bonded_neighbours_Å": {"O125": "Si145 1.66, Zr101 2.19, Zr115 2.29", "Si145": "H146 1.49, H147 1.55, H148 1.78, O125 1.66, O118 1.70, Zr115 2.77"}, "bader_charges_e": {"O125": -1.52, "Si145": 3.05}, "gap_eV": {"r²SCAN+rVV10": 4.11, "HSE06-D3(BJ)": 5.06}, "band_edges_from_the_vacuum_eV": {"r²SCAN+rVV10": {"highest_filled": -6.48, "lowest_empty": -2.37}, "HSE06-D3(BJ)": {"highest_filled": -7.03, "lowest_empty": -1.98}}, "dipole_e_Å": -0.12, "other_bonds_since_the_reactants": "Zr115–H148, Zr117–O133 and O118–Si145 formed, and Zr112–O133 parted"}, {"state": "the leaving gas", "is": "a molecule of C₆H₁₅N", "lengths_Å": {"H129–N152": 1.02}, "stiff_vibrations_per_cm": [1307, 1338, 1346, 1494, 2899, 3011, 3469], "bonded_neighbours_Å": {"H129": "N152 1.02", "N152": "H129 1.02, C150 1.46, C153 1.46"}, "bader_charges_e": {"H129": 0.33, "N152": -1.04}, "homo_lumo_gap_eV": {"r²SCAN+rVV10": 5.03, "HSE06-D3(BJ)": 5.46}}]}, "structures": {"about": "Positions in Å of the reacting groups and the atoms that hold them, with the vacuum along +z. The slab is periodic in its plane, so two bonded atoms may be printed a cell apart. The minima and saddles are r²SCAN+rVV10's.", "the path's start": "Zr101 7.79 5.44 14.58; Zr112 4.56 3.21 14.97; Zr115 5.10 7.37 15.27; O118 4.12 5.29 15.77; O125 6.87 6.49 16.17; H129 6.77 6.02 17.06; Si145 4.57 5.19 17.43; H146 3.41 5.18 18.36; H147 4.69 3.63 17.23; H148 4.62 6.84 17.31; C149 4.91 6.56 20.24; C150 6.21 6.22 19.52; C151 6.94 7.50 19.10; N152 6.07 5.25 18.39; C153 6.83 3.99 18.60; C154 8.33 4.24 18.73; C155 6.29 3.16 19.75; H156 5.14 7.16 21.12; H157 4.23 7.13 19.62; H158 4.40 5.65 20.58; H159 6.85 5.72 20.25; H160 6.35 8.08 18.39; H161 7.91 7.25 18.65; H162 7.13 8.13 19.98; H163 6.69 3.40 17.69; H164 8.59 4.73 19.67; H165 8.71 4.84 17.91; H166 8.85 3.27 18.72; H167 6.41 3.66 20.72; H168 5.22 2.95 19.61; H169 6.81 2.20 19.80", "the saddle": "Zr101 7.77 5.46 14.62; Zr112 4.55 3.21 14.95; Zr115 5.13 7.36 15.27; O118 4.09 5.27 15.76; O125 6.81 6.43 16.18; H129 6.67 5.92 17.26; Si145 4.57 5.19 17.40; H146 3.47 5.11 18.40; H147 4.77 3.65 17.22; H148 4.57 6.82 17.32; C149 4.96 6.56 20.21; C150 6.27 6.29 19.47; C151 6.95 7.59 19.07; N152 6.17 5.35 18.31; C153 6.93 4.08 18.52; C154 8.42 4.33 18.70; C155 6.35 3.24 19.65; H156 5.18 7.15 21.10; H157 4.26 7.12 19.60; H158 4.49 5.63 20.53; H159 6.93 5.80 20.18; H160 6.34 8.16 18.36; H161 7.92 7.38 18.61; H162 7.12 8.22 19.95; H163 6.81 3.51 17.60; H164 8.66 4.79 19.66; H165 8.82 4.97 17.90; H166 8.95 3.37 18.66; H167 6.48 3.72 20.62; H168 5.29 3.04 19.49; H169 6.87 2.27 19.69", "the path's end": "Zr101 7.77 5.46 14.61; Zr112 4.55 3.25 14.92; Zr115 5.08 7.42 15.19; O118 4.13 5.32 15.62; O125 6.50 6.07 16.20; H129 7.16 6.00 18.12; Si145 5.12 5.41 17.11; H146 3.98 5.12 18.07; H147 5.45 3.89 16.97; H148 4.69 6.99 17.21; C149 4.70 6.57 20.23; C150 6.16 6.48 19.84; C151 6.72 7.85 19.49; N152 6.43 5.56 18.67; C153 6.99 4.21 19.04; C154 8.38 4.34 19.65; C155 6.03 3.42 19.91; H156 4.62 7.16 21.15; H157 4.11 7.06 19.46; H158 4.26 5.59 20.42; H159 6.72 6.08 20.69; H160 6.24 8.25 18.60; H161 7.80 7.79 19.33; H162 6.55 8.55 20.31; H163 7.10 3.68 18.09; H164 8.37 4.81 20.64; H165 9.05 4.91 19.00; H166 8.81 3.34 19.77; H167 5.93 3.86 20.91; H168 5.05 3.36 19.45; H169 6.41 2.40 20.02"}, "notes_on_the_results": {"doubts": ["By the path's start, Zr117–O133 formed too. The equation doesn't show that, and the energies include it.", "This path's product lies 0.5 eV above the lowest that was found in r²SCAN+rVV10, so the rise to it is this path's alone, and the step's may be far lower."]}, "run_times": ["search for the step's paths with the learned potential PET-MAD and D3(BJ) (169 atoms): 9,019 s on 16 vCPUs (AMD EPYC).", "first guesses at the step's saddles with the learned potential PET-MAD and D3(BJ) (169 atoms): 535 s on 16 vCPUs (AMD EPYC).", "searches for saddles and their ends with a learned potential, and not DFT, 3 runs (169 atoms): 36 to 251 s each on one shared H100.", "turning groups about their bonds, with no energies: 4 s on 4 vCPUs (AMD EPYC).", "relaxations with a learned potential, and not DFT, 2 runs (147 to 169 atoms): 38 to 54 s each on one shared H100.", "checks of the proposed structures with the learned potential PET-MAD and D3(BJ), 2 runs (169 atoms): 223 to 548 s each on 8 vCPUs (AMD EPYC).", "r²SCAN+rVV10 relaxation in our DFT code, with the learned potential PET-MAD choosing the steps, 10 runs (144 to 169 atoms): 48 to 340 s each on 16 vCPUs (AMD EPYC, Intel Xeon).", "r²SCAN+rVV10 single point in our DFT code, with a search for lower electronic states, 14 runs (144 to 169 atoms): 116 to 307 s each on 16 vCPUs (AMD EPYC, AMD EPYC 9755, Intel Xeon, Intel Xeon 6975P-C).", "r²SCAN+rVV10 relaxation of a molecule in our DFT code, with the learned potential PET-MAD choosing the steps, 3 runs (22 to 25 atoms): 29 to 49 s each on 8 vCPUs (AMD EPYC).", "r²SCAN+rVV10 single point of a molecule in our DFT code, with a search for lower electronic states, 3 runs (22 to 25 atoms): 34 to 55 s each on 8 vCPUs (AMD EPYC, AMD EPYC 9755).", "r²SCAN+rVV10 search for saddles and their ends in our DFT code, with the learned potential PET-MAD choosing the steps, 2 runs (169 atoms): 1,379 to 1,501 s each on 16 vCPUs (AMD EPYC, Intel Xeon).", "search for the lowest product with the learned potential PET-MAD and D3(BJ) (169 atoms): 722 s on 16 vCPUs (AMD EPYC).", "rev-vdW-DF2 single point in our DFT code, with a search for lower electronic states, 2 runs (144 to 147 atoms): 100 to 120 s each on 16 vCPUs (Intel Xeon).", "RPBE single point in our DFT code, with a search for lower electronic states, 2 runs (144 to 147 atoms): 81 to 139 s each on 16 vCPUs (Intel Xeon).", "HSE06-D3(BJ) single point in our DFT code, with a search for lower electronic states, 2 runs (144 to 147 atoms): 19 to 20 s each on one H100.", "ωB97M-V single point in our DFT code, with a search for lower electronic states, 2 runs (144 to 147 atoms): 51 to 63 s each on one H100.", "rev-vdW-DF2 single point of a molecule in our DFT code, with a search for lower electronic states, 2 runs (22 to 25 atoms): 30 to 45 s each on 8 vCPUs (AMD EPYC, AMD EPYC 9755).", "RPBE single point of a molecule in our DFT code, with a search for lower electronic states, 2 runs (22 to 25 atoms): 18 to 28 s each on 8 vCPUs (AMD EPYC, Intel Xeon).", "HSE06-D3(BJ) single point of a molecule in our DFT code, with a search for lower electronic states (25 atoms): 13 s on one H200.", "ωB97M-V single point of a molecule in our DFT code, with a search for lower electronic states (25 atoms): 18 s on one H200.", "HSE06-D3(BJ) single point of a molecule in our DFT code, with a search for lower electronic states (22 atoms): 10 s on one H100.", "ωB97M-V single point of a molecule in our DFT code, with a search for lower electronic states (22 atoms): 18 s on one H100.", "rev-vdW-DF2 single points on 5 structures in our DFT code, with a search for lower electronic states (169 atoms): 659 s on 16 vCPUs (Intel Xeon).", "RPBE single points on 5 structures in our DFT code, with a search for lower electronic states (169 atoms): 437 s on 16 vCPUs (Intel Xeon).", "HSE06-D3(BJ) single points on 5 structures in our DFT code, with a search for lower electronic states (169 atoms): 99 s on one H100.", "ωB97M-V single points on 5 structures in our DFT code, with a search for lower electronic states (169 atoms): 277 s on one H100.", "r²SCAN+rVV10 force constants by finite differences in our DFT code, 6 runs (144 to 169 atoms): 270 to 1,686 s each on 16 vCPUs (AMD EPYC, AMD EPYC 9755, Intel Xeon).", "r²SCAN+rVV10 force constants by finite differences in our DFT code, 2 runs (22 to 25 atoms): 328 to 403 s each on 8 vCPUs (AMD EPYC, Intel Xeon)."]}